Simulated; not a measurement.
{"formula": "CaY2InN", "space_group": "P4/mmm", "property": "plasma frequency and Fermi velocity", "method": {"name": "r²SCAN", "program": "The DFT code and BoltzTraP2 26.3.1", "known_error": "In our tests on 28 metals, its plasma frequencies missed the measured ones by 13% in the median and were mostly too high, most of all in the magnets Fe and FeSn, at 1.7 and 2.6 times the measured."}, "notes": ["BoltzTraP2 interpolated the bands from 1100 irreducible k-points. The sums over the Fermi surface are at 300 K, without spin–orbit coupling. The plasma frequency is Drude's, unscreened. All electrons are taken to have one mean free path λ, which isn't calculated. Correlations that make electrons heavier are left out."], "caution": "Some of these results are doubtful; see the notes after them.", "values": {"plasma_frequency_eV": 0.98, "rms_fermi_velocity_1e5_m_per_s": 3.64, "resistivity_times_mean_free_path_1e-16_ohm_m2": 205, "lowest_plasma_frequency_eV": 0.87, "highest_plasma_frequency_eV": 1.16, "resistivity_times_mean_free_path_along_best_axis_1e-16_ohm_m2": 159, "resistivity_times_mean_free_path_along_worst_axis_1e-16_ohm_m2": 239}, "structure": {"cell": {"a": 4.829, "c": 4.842}, "sites": [["Ca", "1a", 0, 0, 0], ["Y", "2e", 0, 0.5, 0.5], ["In", "1c", 0.5, 0.5, 0], ["N", "1b", 0, 0, 0.5]], "relaxed_in": "r²SCAN", "starting_structure": "a calculated one from the Alexandria database"}, "ground_state": {"method": "r²SCAN", "program": "dft", "energy_above_hull_meV_per_atom": 13, "magnetic_order": "none"}, "notes_on_the_results": {"notes": ["The plasma frequency is 0.87 eV in the ab plane and 1.16 along c, with a root mean square of 0.98. On their own k-mesh, these sums have 0.062 states per eV and atom at the Fermi level.", "The resistivity times λ is 239 × 10⁻¹⁶ Ω m² in the ab plane and 159 along c, with a harmonic mean of 205.", "In this method it has few carriers, whose number rests on a slight overlap of the bands, so these figures are only rough.", "The remaining notes are on the crystal's structure and ground state.", "The ground state's bands, in r²SCAN, touch or overlap only slightly, and that functional can close a real gap."]}, "run_times": {"this_property": ["r²SCAN single point with band energies, 5 runs (5 atoms, 392 k-points): from 8 s (bands at 75 k-points) to 15 s (bands at 320 k-points) on 4 vCPUs (AMD EPYC), summing to 58 s.", "r²SCAN single point with band energies, 2 runs (5 atoms, 392 k-points): 8 s (bands at 1,100 k-points) and 20 s (bands at 448 k-points) on 16 vCPUs.", "BoltzTraP2, band interpolation and Boltzmann transport, 4 runs (5 atoms, 4 bands): from 3 s (75 irreducible k-points) to 12 s (1,100 irreducible k-points) on 4 vCPUs (AMD EPYC), summing to 22 s.", "Together these used 13 vCPU-minutes."]}}